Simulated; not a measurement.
{"material": "amorphous SiO₂/largely crystalline HfO₂ with an oxide layer of 50% Ge and 50% Lu", "family": "dipole layers between amorphous silica and largely crystalline hafnia", "design": {"dopant": "Ge", "codopant": "Lu", "share": 50}, "added_cations_1e14_per_cm2": {"Ge": 3.63, "Lu": 3.63}, "method": "Learned potentials made this structure. NEP89 quenched the two films, and PET-MAD relaxed them, and then, with every mass set to 25 u, melted the middle of the stack at 5000 K, held it at 3200 K for 4.5 ps, cooled it to 1400 K in 9 ps and then to 100 K, and relaxed it. r²SCAN at 500 eV (PAW, Γ point, dipole correction) then relaxed it for up to 12 steps, towards 0.12 eV/Å. Atoms tagged 0 stayed where the potentials put them, and those tagged 2 moved as one body. The undoped stacks' and crystalline oxides' values were calculated beforehand in the DFT code, with the same PAW files. A threshold shift is the vacuum step of a blank, which is the same stack with a layer of HfO₂, less this stack's.", "check_against_measurements": "This method missed its check: for six elements, differences between mean shifts were 0.32 V off, where 0.25 was allowed and predicting no change gives 0.44. That supports a large change's direction, and not its size. The other quantities are unchecked. No measured shift was compared for Ge. No measured shift was compared for Lu.", "limits": "There is no silicon channel, gate metal or fixed charge, and the layer was put at the interface by hand. The potentials have no explicit long-range electrostatics. PET-MAD's energies favour large dipoles more than r²SCAN's do, so it probably exaggerates differences between layers. The slab's free faces can set its gap. The melt's height is fixed by an assumed volume for each oxide, which the added thickness mostly repeats.", "note": "This is one small glass. Its step scatters from glass to glass by 0.6 to 1.2 V, depending on the layer, so only the mean of many is a prediction. A state's shares are as the DFT code divides it among the atoms, and another division would give other shares.", "zero_of_the_shifts": "The blank only adds HfO₂ to HfO₂, which should shift nothing, yet its vacuum step lies 0.26 ± 0.05 V from that of the stack with no layer, for an unknown cause. So the zero of these shifts is unsure by about that much, and those from the blank were mostly more negative than the measured ones. This layer's mean shift is negative from the blank and positive from the stack with no layer, so the calculation doesn't show which way it moves a threshold.", "threshold_shift_of_all_cells_V": {"mean": -0.124, "standard_error": 0.075, "cells": 124, "mean_from_the_stack_with_no_layer": 0.142}, "r2SCAN": {"vacuum_step_hafnia_less_silica_eV": -2.698, "slab_gap_eV": 3.595, "highest_filled_state_shares": {"O": 0.93, "Si": 0.02, "Hf": 0.0, "Lu": 0.04, "Ge": 0.0}, "lowest_empty_state_shares": {"O": 0.42, "Si": 0.0, "Hf": 0.51, "Lu": 0.0, "Ge": 0.07}, "threshold_shift_V": 0.868, "largest_force_left_eV_per_angstrom": 0.086, "dopants": {"Ge": {"effective_coordination_number": 4.3, "oxygen_bond_angstrom": 1.787, "share_of_its_oxygens_on_Si": 0.18, "share_of_its_oxygens_on_Hf": 0.76}, "Lu": {"effective_coordination_number": 4.97, "oxygen_bond_angstrom": 2.175, "share_of_its_oxygens_on_Si": 0.47, "share_of_its_oxygens_on_Hf": 0.65}}, "Si_O_Si_bridges": 42, "oxygens_on_one_Si": 12, "O_O_bonds": 0}, "structure_from_the_learned_potentials": {"cell_angstrom": [10.5, 10.5, 29.0], "elements": "O O Si O O Si O O O O Si Si O Si O O Si Si Si O Si O O O Si Si O O O O Si Si O O O O Si O O O O O Si O Si Si O Si O O O O Si O O O O O O O O Si O Si Si Si O O Si O O O O O Hf O O O O O O Hf Hf Hf Hf O Hf Hf O O O O O O O Hf O Hf O O O O O O Hf O Hf Hf O O Hf O Hf O O O O O Hf Hf Hf O O Hf O O O Hf O O O Hf Hf O O Hf O O O O Hf Hf O O O O Lu Ge O O O Ge O O O O O O Lu Ge O Lu O Ge Lu O", "tags": "1001110011011110011100101001010001101000000101000011000101100111111101012112212121111221111122222121122112221122212211111111222211122122121122221111111111111111111111", "positions_angstrom": [[10.277, 5.023, 10.761], [4.109, 6.675, 7.375], [1.584, 4.051, 7.899], [9.497, 8.425, 11.774], [7.526, 5.214, 10.923], [1.153, 4.095, 10.824], [2.352, 7.379, 5.622], [8.678, 5.124, 7.516], [3.499, 1.773, 10.235], [8.679, 3.344, 9.561], [1.629, 8.667, 6.343], [8.844, 4.249, 10.899], [2.482, 9.114, 16.409], [1.8, 9.076, 9.503], [7.353, 9.857, 12.312], [1.655, 8.47, 7.969], [7.398, 9.168, 8.432], [1.787, 0.016, 13.582], [8.616, 9.733, 11.32], [5.078, 2.114, 12.5], [3.836, 0.393, 6.2], [2.869, 3.189, 7.431], [1.023, 4.906, 18.273], [0.127, 3.354, 7.734], [0.944, 6.42, 14.679], [7.943, 5.652, 6.152], [7.91, 9.407, 5.332], [0.944, 10.461, 9.706], [6.96, 10.434, 7.511], [1.392, 8.064, 10.774], [5.672, 6.67, 7.795], [6.789, 10.482, 5.891], [5.194, 10.15, 5.65], [3.349, 9.527, 9.729], [5.533, 0.631, 10.124], [5.534, 3.272, 6.557], [0.509, 8.05, 12.171], [0.074, 8.82, 5.855], [6.182, 8.06, 8.491], [6.534, 6.389, 6.464], [7.602, 4.289, 5.279], [2.514, 9.981, 5.948], [3.943, 3.288, 6.201], [1.177, 9.038, 13.299], [9.007, 8.393, 6.057], [7.231, 9.834, 13.923], [3.984, 0.674, 7.806], [2.973, 6.073, 6.369], [8.116, 2.613, 7.182], [3.692, 1.853, 5.446], [1.717, 0.739, 12.158], [1.913, 4.417, 9.441], [9.042, 3.619, 8.03], [3.614, 4.779, 5.547], [7.008, 1.477, 5.246], [4.969, 5.604, 11.35], [8.846, 6.849, 5.505], [2.014, 4.405, 12.125], [8.995, 3.418, 12.256], [8.65, 8.45, 7.656], [5.913, 5.393, 8.763], [4.058, 0.456, 9.399], [0.664, 2.53, 10.656], [0.62, 0.973, 10.963], [5.017, 2.034, 10.902], [5.996, 4.926, 10.34], [0.462, 6.696, 13.131], [5.761, 3.312, 10.269], [7.038, 2.917, 6.016], [7.998, 9.564, 9.855], [1.665, 5.462, 7.12], [6.44, 0.604, 14.465], [0.404, 5.946, 23.747], [9.217, 2.199, 15.534], [2.367, 4.082, 19.507], [8.045, 7.687, 21.739], [5.324, 0.692, 21.934], [8.408, 5.994, 15.655], [8.089, 2.436, 23.693], [4.221, 1.815, 15.953], [0.399, 2.446, 23.753], [5.492, 9.465, 18.435], [5.159, 5.647, 18.379], [0.896, 8.729, 17.639], [4.937, 2.367, 17.969], [0.397, 9.449, 23.754], [6.797, 4.187, 23.32], [8.148, 7.776, 19.529], [7.201, 8.532, 17.725], [4.718, 4.341, 14.294], [4.788, 7.148, 13.958], [6.716, 9.293, 20.013], [8.045, 4.185, 21.735], [8.089, 9.432, 23.699], [5.324, 4.192, 21.93], [1.547, 7.697, 23.325], [0.074, 0.694, 21.937], [2.508, 0.812, 19.673], [2.795, 7.703, 21.738], [6.485, 2.652, 16.552], [4.373, 7.646, 18.337], [8.045, 0.684, 21.741], [5.324, 7.695, 21.932], [8.647, 1.125, 17.834], [4.063, 7.624, 15.653], [0.072, 7.697, 21.938], [4.209, 2.443, 22.22], [6.795, 7.688, 23.323], [8.73, 2.464, 20.124], [7.186, 3.811, 14.31], [1.545, 0.697, 23.328], [8.094, 5.931, 23.694], [9.46, 2.441, 22.222], [4.98, 9.431, 16.295], [5.648, 2.44, 23.747], [2.84, 9.448, 23.698], [1.692, 7.486, 19.009], [1.18, 10.192, 18.851], [7.982, 4.328, 19.682], [8.009, 0.548, 19.657], [10.092, 5.59, 17.113], [3.799, 5.948, 20.06], [6.186, 3.834, 18.865], [5.611, 2.515, 14.379], [2.796, 4.195, 21.734], [2.845, 5.947, 23.689], [2.842, 2.45, 23.696], [9.462, 5.941, 22.221], [9.254, 9.475, 20.054], [8.829, 9.995, 14.447], [3.85, 9.377, 20.079], [9.458, 9.444, 22.225], [6.794, 0.687, 23.325], [6.796, 6.199, 19.365], [5.652, 5.941, 23.744], [4.212, 5.944, 22.216], [9.19, 5.903, 20.11], [0.074, 4.192, 21.936], [3.712, 0.547, 17.969], [3.959, 2.409, 19.959], [1.55, 4.194, 23.323], [4.208, 9.444, 22.223], [5.647, 9.44, 23.751], [2.795, 0.701, 21.741], [7.025, 8.336, 14.539], [1.382, 2.421, 19.596], [9.218, 3.935, 14.161], [3.64, 0.106, 16.065], [9.626, 0.505, 11.446], [0.313, 7.335, 15.883], [2.533, 6.495, 14.817], [9.854, 0.522, 15.402], [9.998, 9.835, 16.646], [0.374, 4.966, 15.21], [0.863, 0.874, 14.643], [5.313, 6.221, 16.444], [3.761, 4.131, 18.007], [9.589, 7.403, 17.981], [3.641, 5.452, 12.919], [8.153, 2.513, 16.984], [8.781, 4.042, 17.696], [8.515, 8.171, 16.048], [3.24, 10.446, 14.294], [3.189, 7.69, 19.785], [6.411, 5.822, 14.617], [6.164, 0.91, 18.743]]}, "structure_after_r2SCAN": {"cell_angstrom": [10.5, 10.5, 29.0], "elements": "O O Si O O Si O O O O Si Si O Si O O Si Si Si O Si O O O Si Si O O O O Si Si O O O O Si O O O O O Si O Si Si O Si O O O O Si O O O O O O O O Si O Si Si Si O O Si O O O O O Hf O O O O O O Hf Hf Hf Hf O Hf Hf O O O O O O O Hf O Hf O O O O O O Hf O Hf Hf O O Hf O Hf O O O O O Hf Hf Hf O O Hf O O O Hf O O O Hf Hf O O Hf O O O O Hf Hf O O O O Lu Ge O O O Ge O O O O O O Lu Ge O Lu O Ge Lu O", "tags": "1001110011011110011100101001010001101000000101000011000101100111111101012112212121111221111122222121122112221122212211111111222211122122121122221111111111111111111111", "positions_angstrom": [[10.188, 5.009, 10.716], [4.109, 6.675, 7.375], [1.584, 4.051, 7.899], [9.336, 8.396, 11.75], [7.462, 5.205, 10.949], [1.044, 4.055, 10.778], [2.352, 7.379, 5.622], [8.678, 5.124, 7.516], [3.431, 1.81, 10.155], [8.602, 3.331, 9.536], [1.629, 8.667, 6.343], [8.764, 4.228, 10.864], [2.214, 9.129, 16.284], [1.715, 9.082, 9.483], [7.187, 9.887, 12.201], [1.655, 8.47, 7.969], [7.398, 9.168, 8.432], [1.625, -0.001, 13.464], [8.517, 9.747, 11.307], [4.919, 2.132, 12.428], [3.836, 0.393, 6.2], [2.869, 3.189, 7.431], [0.707, 4.914, 18.148], [0.127, 3.354, 7.734], [0.747, 6.395, 14.61], [7.943, 5.652, 6.152], [7.91, 9.407, 5.332], [0.808, 10.439, 9.643], [6.96, 10.434, 7.511], [1.263, 8.052, 10.725], [5.672, 6.67, 7.795], [6.789, 10.482, 5.891], [5.194, 10.15, 5.65], [3.243, 9.56, 9.768], [5.456, 0.622, 10.127], [5.534, 3.272, 6.557], [0.361, 8.024, 12.097], [0.074, 8.82, 5.855], [6.182, 8.06, 8.491], [6.534, 6.389, 6.464], [7.602, 4.289, 5.279], [2.514, 9.981, 5.948], [3.943, 3.288, 6.201], [1.001, 9.025, 13.222], [9.007, 8.393, 6.057], [7.013, 9.872, 13.798], [3.984, 0.674, 7.806], [2.973, 6.073, 6.369], [8.116, 2.613, 7.182], [3.692, 1.853, 5.446], [1.633, 0.729, 12.05], [1.879, 4.42, 9.451], [9.042, 3.619, 8.03], [3.614, 4.779, 5.547], [7.008, 1.477, 5.246], [4.906, 5.573, 11.341], [8.846, 6.849, 5.505], [1.846, 4.326, 12.122], [8.907, 3.355, 12.195], [8.65, 8.45, 7.656], [5.913, 5.393, 8.763], [3.992, 0.452, 9.39], [0.545, 2.507, 10.551], [0.506, 0.96, 10.889], [4.937, 2.047, 10.832], [5.95, 4.915, 10.326], [0.332, 6.661, 13.046], [5.735, 3.305, 10.238], [7.038, 2.917, 6.016], [7.992, 9.624, 9.82], [1.665, 5.462, 7.12], [6.274, 0.652, 14.377], [0.003, 5.921, 23.563], [9.016, 2.188, 15.413], [2.045, 4.06, 19.319], [7.644, 7.662, 21.554], [4.923, 0.666, 21.749], [8.176, 6.02, 15.487], [7.688, 2.41, 23.509], [3.958, 1.819, 15.808], [-0.002, 2.421, 23.568], [5.165, 9.444, 18.279], [4.837, 5.63, 18.181], [0.61, 8.724, 17.471], [4.629, 2.361, 17.801], [-0.004, 9.423, 23.569], [6.396, 4.161, 23.136], [7.806, 7.754, 19.344], [6.902, 8.537, 17.572], [4.513, 4.38, 14.187], [4.533, 7.196, 13.818], [6.36, 9.248, 19.857], [7.644, 4.159, 21.551], [7.688, 9.407, 23.515], [4.923, 4.166, 21.746], [1.146, 7.672, 23.14], [-0.327, 0.669, 21.752], [2.16, 0.812, 19.487], [2.394, 7.678, 21.553], [6.214, 2.644, 16.421], [4.016, 7.622, 18.127], [7.644, 0.658, 21.556], [4.923, 7.67, 21.748], [8.3, 1.094, 17.672], [3.844, 7.649, 15.522], [-0.329, 7.671, 21.753], [3.808, 2.417, 22.035], [6.394, 7.662, 23.139], [8.374, 2.437, 19.955], [6.989, 3.82, 14.216], [1.144, 0.671, 23.143], [7.693, 5.906, 23.509], [9.059, 2.416, 22.038], [4.731, 9.466, 16.172], [5.247, 2.415, 23.563], [2.439, 9.423, 23.514], [1.338, 7.452, 18.846], [0.852, 10.152, 18.735], [7.637, 4.306, 19.495], [7.657, 0.523, 19.474], [9.786, 5.603, 16.991], [3.47, 5.938, 19.88], [5.849, 3.823, 18.7], [5.394, 2.547, 14.286], [2.394, 4.169, 21.55], [2.444, 5.921, 23.504], [2.441, 2.424, 23.512], [9.061, 5.915, 22.037], [8.896, 9.451, 19.891], [8.627, 9.979, 14.3], [3.504, 9.338, 19.9], [9.057, 9.418, 22.041], [6.392, 0.661, 23.14], [6.458, 6.176, 19.186], [5.25, 5.915, 23.56], [3.811, 5.918, 22.032], [8.838, 5.879, 19.924], [-0.327, 4.166, 21.752], [3.371, 0.561, 17.81], [3.617, 2.403, 19.803], [1.148, 4.169, 23.138], [3.806, 9.419, 22.039], [5.246, 9.414, 23.567], [2.394, 0.675, 21.557], [6.761, 8.379, 14.405], [1.041, 2.413, 19.388], [9.018, 3.958, 14.077], [3.37, 0.11, 15.931], [9.553, 0.49, 11.478], [0.065, 7.339, 15.758], [2.329, 6.46, 14.804], [9.656, 0.517, 15.232], [9.736, 9.86, 16.509], [0.167, 4.956, 15.156], [0.69, 0.857, 14.521], [5.12, 6.24, 16.286], [3.442, 4.12, 17.822], [9.285, 7.416, 17.827], [3.442, 5.485, 12.806], [7.89, 2.495, 16.804], [8.483, 4.026, 17.534], [8.255, 8.198, 15.9], [3.073, 10.395, 14.167], [2.844, 7.662, 19.59], [6.203, 5.859, 14.418], [5.811, 0.884, 18.601]]}, "run_times": ["melt and quench of 2 cells with the learned potential PET-MAD, 64 runs (166 atoms): 2,081 to 5,269 s each on 4 vCPUs (AMD EPYC, Intel Xeon).", "r²SCAN relaxation, 128 runs (166 atoms): 111 to 739 s each on 16 vCPUs (AMD EPYC, Intel Xeon).", "HSE06 single point, 4 runs (166 atoms): 415 to 2,049 s each on 16 vCPUs (AMD EPYC, Intel Xeon)."]}